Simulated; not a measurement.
{"defect": "interstitial H", "place": "0.7 Å into the amorphous Al₂O₃ from interface 2, the lower cation-terminated (001) face of InP under Al₂O₃", "stack": "Al₂O₃ on In-terminated InP(001)", "series": ["interstitial H in a stack of Al₂O₃ on In-terminated InP(001), by its depth at interface 2, the lower cation-terminated (001) face of InP under Al₂O₃"], "model": "The clean cell has 262 atoms and is 11.8 × 11.8 Å in the plane. It repeats 19 Å of InP and 13 Å of amorphous Al₂O₃, with no vacuum. The cell is a periodic stack of 19 Å of InP(001), at its own r²SCAN lattice in the plane, and 13 Å of amorphous Al₂O₃, of about 3.2 g/cm³. The channel's two faces have 34 In–O and 2 In–H bonds. The film has just enough oxygen to close every shell. The learned potentials NEP89 and PET-MAD melted the film and cooled it over about 140 ps, with restraints that kept the faces' chosen bonds, the layers and a small dipole, and kept it from crystallising. It was chosen from several such quenches for a clean gap and a weak field in the channel, in r²SCAN, as Al₂O₃ on cation-terminated In₀.₅Ga₀.₅As(001), whose elements were then changed. r²SCAN made and undid 12 defects in it, to let it settle, and relaxed its atoms and its period. A real interface has many local structures, and this is only one model. The disorder of so small a cell leaves a built-in field of about 0.5 V/nm in the film, in HSE06, which shifts its levels with depth.", "method": "Plane-wave PAW DFT in our DFT code, with waves that fade out about a cutoff of 510 eV and end at 561, the one k-point (¼, ¼, ¼) and 0.01 eV of Gaussian smearing. The meta-GGA r²SCAN and the screened hybrid HSE06 each relaxed all the atoms, at a fixed lattice. The learned potential PET-MAD, which knows no charge, relaxed 70 starts near this site and proposed 32 forms. Rough neutral single points, and then the relaxed states' orbitals, suggested which charges could be stable with the Fermi level between about -1.4 and 2.9 eV on HSE06's scale below. No charge past ±4 was tried, nor past ±2 in a cell that differs from the clean one only by an O atom or an added H. r²SCAN relaxed the likeliest forms, and some that were built by rule, with the charge +1, 0 or −1. In each charge that it held, it also relaxed any new form among the lowest two that another learned potential found from those forms and 32 or more distortions. That search had two rounds, whose starts and forms are counted together, repeats included. The second had more and other distortions, and handed up to twice as many forms to r²SCAN. HSE06 relaxed the lowest of them and further starts, with the charge +1, 0 or −1. Each charge's lowest state was then solved again, in every functional, with a free spin and a search for lower electronic states. A charge counts only if it stays at the defect. Its periodic images are removed by this study's own solution of Komsa and Pasquarello's model, with a Gaussian charge and a fitted dipole between layers of calculated permittivity, lined up at the far atoms. As a check, HSE06 relaxed each state again in a cell of twice the area, without that search. A layer's band edges are calculated apart, in the same functional on a k-mesh, and lined up by the potential at its inner atoms. They are the bulk material's, and lack a thin layer's confinement, though a monolayer's are those of the lone sheet. A crystal's have r²SCAN's shift from spin–orbit coupling, which nothing else has, and a glass's lie in the tails of its bands. No energy has vibrations or temperature.", "known_errors": "Against 10 measured levels of dangling bonds at Si and SiC under SiO₂, HSE06 was 0.58 eV off on average (28% of the gap). That failed our check, as it did no better between like cases than predicting no change. On Si its +1/0 levels were on average 0.31 eV too low (28%), and its 0/−1 levels 0.13 eV too high (12%). On SiC those of a C adatom over a second-layer C, which may not be the measured centre, were 2.01 eV too high (62%). Against 46 measured levels of main-group defects in bulk crystals, placed in the middle of such stacks' channels, HSE06 gave a value for 43, and was 0.13 eV off on average (7% of the gap). That missed our marks, but beat predicting no change between like cases. Against 24 measured levels of transition metals placed likewise, HSE06 was 0.18 eV off on average (13% of the gap). That passed our check. Against 9 measured levels in insulators, which are less surely assigned, HSE06 gave a value for 7, and was 0.54 eV off on average (8% of the insulator's calculated gap), mostly too low. That missed our marks, but beat predicting no change between like cases. Against 36 measured valence offsets at insulators, HSE06 was 0.73 eV off on average (36% of their size), mostly too low. That missed our marks, but beat predicting no change between like cases. HSE06's isotropic hyperfine couplings were a median of 22% from 9 measured ones. That missed our marks, but beat predicting no change between like cases. This stack's HSE06 barrier for electrons from the valence edge of InP into amorphous Al₂O₃, as a mean over its interfaces, is 0.16 eV (4%) over the median of 2 laboratories' measurements, which span 0.6 eV. A 4×4 k-mesh moved r²SCAN's formation energies of seven defects by up to 0.03 eV (about 1%) in a stack on Si that is 12 Å wide, and a Si vacancy's by 0.18 eV (about 5%) in one of 11 Å. The search for forms had one round unless the method says two, and it can miss a lower one, above all in a glass. After one round, a harder search put some charge over 0.1 eV lower in r²SCAN in 18 of 70 random defects, by 0.55 eV on average (19% of those formation energies) and up to 1.3. After two, a third round did so in 8 of 50 others, by 0.47 eV on average (23% of those formation energies) and up to 1.0. A state with fewer than two unpaired electrons had our DFT code's light search for lower electronic states, and its standard one lowered none of 180 such states. In 139 defects, VASP's r²SCAN levels on the same structures differed by 0.02 eV on average (0.8% of the first layer's HSE06 gap).", "notes": ["In HSE06 these atoms have left their sites in the clean stack, by up to 1.6 Å: in charge +1, Al206. The energies and levels of such a charge include that rearrangement.", "In HSE06's charge 0 the H is no atom or hydride, but still a proton on an anion, and each electron beyond charge +1 lies on the stack's own atoms beside it.", "The defect may have further levels in its own layer's wider gap, since a charge whose orbital lies in the bands of InP can't be kept on it here.", "In charge +1 it lies 2.8 Å into the amorphous Al₂O₃ from interface 2, the lower cation-terminated (001) face of InP under Al₂O₃.", "At a level outside the gap of InP, one of the two charges would in time give its carrier to those bands. It stays at the defect here, since this thin cell's gap is wider or its own atoms hold it."], "conventions": "Edges, levels and orbitals count from each functional's own valence edge of InP, where that layer comes nearest to the defect. A formation energy has the Fermi level there, and exchanges atoms with H₂ molecules. Atoms keep their numbers in the clean stack. The near atoms' places count from the defect's centre, with z across the layers. Each is at its periodic image nearest that, so a bond may cross the cell's edge. An IAO charge is an atom's charge in our DFT code's intrinsic atomic orbitals. A distortion includes any shift of whole layers against each other, which so small a cell can exaggerate.", "band_edges_eV": {"HSE06": {"InP": {"valence": 0.0, "conduction": 1.32}, "amorphous Al₂O₃": {"valence": -1.34, "conduction": 4.1}}, "HISS": {"InP": {"valence": 0.0, "conduction": 1.7}, "amorphous Al₂O₃": {"valence": -1.79, "conduction": 4.72}}, "TASK": {"InP": {"valence": 0.0, "conduction": 1.78}, "amorphous Al₂O₃": {"valence": -0.88, "conduction": 5.24}}, "r²SCAN": {"InP": {"valence": 0.0, "conduction": 1.0}, "amorphous Al₂O₃": {"valence": -0.79, "conduction": 3.58}}, "G₀W₀ from HSE06, in the bulk crystal, on HSE06's scale, with no like correction to the defect's levels": {"known_error": "G₀W₀'s edges aren't shown to be better than the hybrids'. It has no vertex terms or vibrations, its gap of Si is 1.41 eV, or 26% over the 1.12 measured at room temperature, and a start from r²SCAN made seven crystals' gaps 6 to 15% narrower.", "InP": {"valence": -0.57, "conduction": 0.9}}}, "lowest held charges as the Fermi level rises through the gap of InP": {"HSE06": ["+1"], "HISS": ["+1"], "TASK": ["+1", "−1"], "r²SCAN": ["+1"]}, "charge_transition_levels": [{"charges": "+1/0", "eV": {"HSE06": 2.54, "HISS": 2.91, "TASK": 2.07, "r²SCAN": 2.16}, "against InP": {"over the conduction edge": ["HSE06", "HISS", "TASK", "r²SCAN"]}, "in_HSE06": {"both_charges_can_be_the_lowest": false, "mass_weighted_distortion_angstrom_root_u": 24.4, "note": "The two charges differ in their bonds, so the distortion and any relaxation energy include that rebonding, which may have a barrier.", "from the edges of InP, eV": {"over_valence": 2.54, "under_conduction": -1.22}, "from the edges of amorphous Al₂O₃, eV": {"over_valence": 3.88, "under_conduction": 1.56}, "at the fixed atoms of charge 0": {"vertical_level_eV": 1.05, "relaxation_energy_eV": 1.49}, "eV in a cell of twice the area": 2.54}}, {"charges": "+1/−1", "eV": {"HSE06": 1.81, "HISS": 2.06, "TASK": 1.28, "r²SCAN": 1.42}, "against InP": {"over the conduction edge": ["HSE06", "HISS", "r²SCAN"], "in the gap": ["TASK"]}, "in_HSE06": {"both_charges_can_be_the_lowest": true, "mass_weighted_distortion_angstrom_root_u": 18.3, "note": "The two charges differ in their bonds, so the distortion and any relaxation energy include that rebonding, which may have a barrier.", "from the edges of InP, eV": {"over_valence": 1.81, "under_conduction": -0.49}, "from the edges of amorphous Al₂O₃, eV": {"over_valence": 3.15, "under_conduction": 2.29}, "eV in a cell of twice the area": 1.81}}, {"charges": "0/−1", "eV": {"HSE06": 1.08, "HISS": 1.21, "TASK": 0.5, "r²SCAN": 0.69}, "against InP": {"in the gap": ["HSE06", "HISS", "TASK", "r²SCAN"]}, "in_HSE06": {"both_charges_can_be_the_lowest": false, "mass_weighted_distortion_angstrom_root_u": 19.5, "note": "The two charges differ in their bonds, so the distortion and any relaxation energy include that rebonding, which may have a barrier.", "from the edges of InP, eV": {"over_valence": 1.08, "under_conduction": 0.24}, "from the edges of amorphous Al₂O₃, eV": {"over_valence": 2.42, "under_conduction": 3.02}, "eV in a cell of twice the area": 1.08}}], "U = E(q+1) + E(q−1) − 2E(q), in eV, by q": {"0": {"HSE06": -1.46, "HISS": -1.7, "TASK": -1.57, "r²SCAN": -1.47}}, "charge_states": [{"charge": "+1", "formation_energy_eV": {"HSE06": -1.65, "HISS": -1.94, "r²SCAN": -1.26}, "in_HSE06": {"net_spin_moment_mu_B": 0, "atoms": [{"atom": "H263", "bonds_angstrom": {"O254": 0.97}, "iao_charge": 0.4}, {"atom": "In99", "bonds_angstrom": {"O105": 2.031, "O111": 2.125, "P89": 2.517, "P96": 2.743}, "bond_angles_degrees": [85.5, 101.0, 102.3, 113.3, 114.0, 140.0], "iao_charge": 0.94, "iao_charge_in_the_clean_stack": 1.0}, {"atom": "O184", "bonds_angstrom": {"Al202": 1.709, "Al207": 1.797, "Al143": 2.043}, "bond_angles_degrees": [88.1, 126.9, 135.4], "iao_charge": -0.91, "iao_charge_in_the_clean_stack": -0.9}, {"atom": "O127", "bonds_angstrom": {"Al187": 1.678, "In7": 1.959}, "bond_angles_degrees": [145.4], "iao_charge": -0.9, "iao_charge_in_the_clean_stack": -0.87}, {"atom": "Al206", "bonds_angstrom": {"O205": 1.785, "O160": 1.812, "O194": 1.829, "O132": 1.942, "O153": 1.943}, "iao_charge": 1.3, "iao_charge_in_the_clean_stack": 1.32}, {"atom": "O132", "bonds_angstrom": {"Al218": 1.765, "Al154": 1.797, "Al206": 1.942}, "bond_angles_degrees": [100.7, 123.5, 130.3], "iao_charge": -0.89, "iao_charge_in_the_clean_stack": -0.89}, {"atom": "Al152", "bonds_angstrom": {"O189": 1.726, "O160": 1.763, "O229": 1.763, "O131": 1.787}, "bond_angles_degrees": [95.4, 101.1, 102.6, 111.8, 120.4, 124.1], "iao_charge": 1.35, "iao_charge_in_the_clean_stack": 1.33}, {"atom": "Al151", "bonds_angstrom": {"O129": 1.727, "O253": 1.746, "O185": 1.769, "O131": 1.814}, "bond_angles_degrees": [97.2, 103.8, 104.8, 110.3, 110.5, 126.9], "iao_charge": 1.33, "iao_charge_in_the_clean_stack": 1.31}], "new_bonds_angstrom": {"O132–Al206": 1.94, "O139–Al244": 1.82, "Al143–O184": 2.04, "O159–Al223": 2.11, "O160–Al206": 1.81, "O165–Al213": 2.18, "Al181–O204": 2.07, "O194–Al208": 2.24, "O194–Al237": 1.95, "O209–Al233": 2.04, "Al218–O228": 1.81, "O254–H263": 0.97}, "broken_bonds_angstrom": {"In99–O184": 2.93, "O127–Al206": 3.61, "O132–Al152": 3.06, "Al151–O160": 2.65, "O194–Al218": 2.63, "O205–Al244": 3.15, "Al206–O254": 3.56}, "largest_move_of_a_host_atom_angstrom": {"within 5 Å": 1.61, "beyond": 0.97}, "included_correction_for_periodic_images_eV": -0.04, "near_atoms_angstrom": {"O127": [0.57, 0.62, -0.62], "In7": [1.18, -0.43, 0.92], "Al187": [-0.48, 1.82, -1.14], "H263": [-1.72, 0.12, -2.1], "O254": [-1.9, 1.04, -1.86], "P10": [-0.73, -1.37, 2.47], "O117": [2.46, -1.88, -0.26], "O124": [-1.34, 3.0, -0.19], "O153": [0.85, -2.04, -2.74], "O228": [0.31, 2.38, -2.63], "H122": [-1.39, -3.38, -0.02], "P15": [2.08, 1.39, 2.68], "O205": [-1.22, -1.11, -3.46], "In2": [-2.54, -2.72, 1.11], "Al135": [2.43, -2.38, -2.02], "O169": [3.33, 0.73, -2.07], "Al206": [0.41, -0.62, -4.0], "O194": [1.74, 0.63, -3.96], "Al218": [-0.44, 2.09, -4.25], "O253": [3.32, -1.64, -3.47], "O132": [-0.53, 0.6, -5.18], "O160": [0.89, -1.58, -5.46], "Al151": [3.27, -2.62, -4.91], "O185": [2.23, -4.03, -4.65], "Al154": [-1.74, 0.06, -6.4], "Al152": [1.81, -0.7, -6.67], "O189": [1.81, 1.02, -6.82], "O131": [3.34, -1.58, -6.39], "O129": [4.77, -3.46, -4.92], "O229": [1.38, -1.18, -8.31], "Al207": [5.33, 1.92, -9.1], "Al202": [-5.19, -0.93, -9.35], "O184": [-5.52, 0.64, -9.93], "Al143": [-4.43, 2.14, -10.79], "O111": [-4.97, -1.81, -10.87], "O105": [-4.16, 1.27, -12.29], "In99": [-5.06, -0.53, -12.57], "P96": [4.91, 0.86, -14.06], "P89": [-3.93, -1.95, -14.31]}}, "change of HSE06's formation energy in a cell of twice the area, eV": 0.0, "higher_forms_without_the_electronic_search": {"r²SCAN": [{"eV_higher": 0.26, "net_spin_moment_mu_B": 0, "new_bonds_angstrom": {"O139–Al244": 1.85, "Al143–O184": 2.08, "Al157–O253": 2.2, "O165–Al213": 1.98, "O175–Al187": 1.95, "O194–Al237": 1.81, "Al206–O228": 1.98, "O209–Al233": 2.12, "Al218–O228": 1.78, "O254–H263": 0.96}, "broken_bonds_angstrom": {"In99–O184": 2.88, "Al140–O175": 3.64, "Al148–O261": 2.42, "O194–Al218": 2.81, "O205–Al244": 3.18, "Al206–O254": 3.17}}, {"eV_higher": 0.44, "net_spin_moment_mu_B": 0, "new_bonds_angstrom": {"O139–Al244": 1.86, "O160–Al206": 1.85, "O165–Al213": 2.18, "O254–H263": 0.96}, "broken_bonds_angstrom": {"O127–Al206": 3.36, "O205–Al244": 2.68, "Al206–O254": 3.44}}, {"eV_higher": 0.57, "net_spin_moment_mu_B": 0, "new_bonds_angstrom": {"O165–Al213": 2.1, "O254–H263": 0.97}, "broken_bonds_angstrom": {"Al206–O254": 2.54}}, {"eV_higher": 0.7, "net_spin_moment_mu_B": 0, "new_bonds_angstrom": {"O132–Al244": 2.03, "O165–Al213": 1.98, "O175–Al187": 2.0, "O191–Al244": 2.09, "O194–Al237": 1.89, "Al218–O228": 1.77, "O254–H263": 0.96}, "broken_bonds_angstrom": {"In3–O128": 3.15, "O132–Al152": 2.69, "Al140–O175": 3.37, "Al154–O191": 2.72, "O194–Al218": 2.67, "Al206–O254": 3.01}}, {"eV_higher": 0.76, "net_spin_moment_mu_B": 0, "new_bonds_angstrom": {"In7–O128": 2.12, "O127–H263": 0.98}, "broken_bonds_angstrom": {"In3–O128": 2.82, "In7–P10": 3.92, "O127–Al206": 2.77}}, {"eV_higher": 0.89, "net_spin_moment_mu_B": 0, "new_bonds_angstrom": {"O165–Al213": 2.04, "Al172–O191": 1.94, "Al190–O228": 2.2, "O216–H263": 1.06}, "broken_bonds_angstrom": {"In3–O128": 2.72, "O123–Al140": 3.06, "Al148–O191": 2.4, "Al172–O216": 3.59}}, {"eV_higher": 0.94, "net_spin_moment_mu_B": 0, "new_bonds_angstrom": {"O165–Al213": 2.0, "Al172–O191": 1.89, "O216–H263": 0.98, "Al218–O254": 2.17}, "broken_bonds_angstrom": {"Al154–O191": 2.42, "Al172–O216": 3.4}}, {"eV_higher": 1.05, "net_spin_moment_mu_B": 0, "new_bonds_angstrom": {"O127–H263": 0.97, "O139–Al244": 2.2}, "broken_bonds_angstrom": {"O127–Al206": 2.89, "O194–Al221": 2.39}}, {"eV_higher": 1.69, "net_spin_moment_mu_B": 0, "new_bonds_angstrom": {"P11–H263": 1.43}, "broken_bonds_angstrom": {"In3–P11": 3.46}}]}}, {"charge": "0", "formation_energy_eV": {"HSE06": 0.89, "HISS": 0.97, "r²SCAN": 0.9}, "in_HSE06": {"net_spin_moment_mu_B": 1, "atoms": [{"atom": "H263", "bonds_angstrom": {"O127": 0.974}, "iao_charge": 0.39}, {"atom": "In7", "bonds_angstrom": {"O117": 2.164, "O128": 2.214, "O127": 2.42, "P15": 2.673}, "bond_angles_degrees": [80.8, 91.3, 100.5, 112.4, 117.7, 155.7], "iao_charge": 0.78, "iao_charge_in_the_clean_stack": 0.88}, {"atom": "In3", "bonds_angstrom": {"O123": 2.093, "O118": 2.194, "P14": 2.542, "P11": 2.604}, "bond_angles_degrees": [91.2, 96.4, 103.2, 110.6, 122.5, 126.7], "iao_charge": 0.85, "iao_charge_in_the_clean_stack": 0.9}, {"atom": "O128", "bonds_angstrom": {"Al140": 1.784, "In8": 2.112, "In7": 2.214}, "bond_angles_degrees": [104.1, 105.0, 120.0], "iao_charge": -0.85, "iao_charge_in_the_clean_stack": -0.87}, {"atom": "P10", "bonds_angstrom": {"In20": 2.504, "In21": 2.549, "In2": 2.555}, "bond_angles_degrees": [100.1, 100.8, 102.0], "iao_charge": -0.44, "iao_charge_in_the_clean_stack": -0.36}], "new_bonds_angstrom": {"In3–O118": 2.19, "In7–O128": 2.21, "O127–H263": 0.97}, "broken_bonds_angstrom": {"In3–O128": 2.81, "In7–P10": 3.89}, "largest_move_of_a_host_atom_angstrom": {"within 5 Å": 1.39, "beyond": 0.35}, "hirshfeld_spins": {"In7": 0.32, "P15": 0.13, "O117": 0.09, "In23": 0.08}, "hyperfine_couplings_MHz": [{"atom": "In7", "isotope": "In-115", "isotropic": 7369.3, "principal_values": [7330.7, 7354.1, 7423.1]}, {"atom": "In23", "isotope": "In-115", "isotropic": 750.3, "principal_values": [716.8, 720.9, 813.1]}, {"atom": "P15", "isotope": "P-31", "isotropic": 733.6, "principal_values": [701.0, 710.1, 789.6]}, {"atom": "O117", "isotope": "O-17", "isotropic": -135.5, "principal_values": [-163.2, -121.8, -121.6]}], "localised_orbitals": [{"eV": 1.22, "spin": "up", "filling": 1.0, "share_on_the_near_atoms": 0.58, "largest_shares": {"In7": 0.28, "P15": 0.14, "O117": 0.09, "In23": 0.07}}], "included_correction_for_periodic_images_eV": -0.04, "near_atoms_angstrom": {"H263": [0.0, 0.0, 0.0], "O127": [0.53, 0.5, -0.64], "Al187": [-0.44, 1.96, -1.2], "In7": [2.49, 0.07, 0.71], "Al206": [-0.08, -0.31, -2.65], "O254": [-1.42, 0.87, -2.19], "P10": [-0.79, -1.09, 2.44], "O153": [0.57, -1.94, -2.16], "O124": [-1.44, 2.76, -0.06], "O117": [2.92, -1.74, -0.39], "O194": [0.94, 0.86, -3.54], "O228": [0.46, 3.05, -2.18], "P15": [1.91, 1.52, 2.88], "Al135": [2.33, -2.33, -1.95], "H122": [-1.4, -3.57, 0.19], "In2": [-2.43, -2.7, 1.31], "O169": [3.18, 0.9, -2.13], "O128": [4.15, 1.54, 0.61], "O118": [-4.3, -1.85, 0.44], "In20": [-2.28, -0.03, 4.16], "In21": [0.55, -2.67, 3.93], "Al140": [4.35, 1.85, -1.13], "P11": [-3.95, 1.35, 2.75], "In8": [3.57, 3.1, 1.9], "In3": [-5.39, -0.05, 1.08], "P14": [4.94, -1.43, 2.62], "O123": [-5.87, 0.63, -0.84]}}, "change of HSE06's formation energy in a cell of twice the area, eV": 0.0, "higher_forms_without_the_electronic_search": {"HSE06": [{"eV_higher": 0.05, "net_spin_moment_mu_B": 1, "new_bonds_angstrom": {"O127–H263": 0.97}, "broken_bonds_angstrom": {"O127–Al206": 2.68}}], "r²SCAN": [{"eV_higher": 0.13, "net_spin_moment_mu_B": 1, "new_bonds_angstrom": {"O127–H263": 0.97}, "broken_bonds_angstrom": {"O127–Al206": 2.6}}, {"eV_higher": 0.71, "net_spin_moment_mu_B": 1, "new_bonds_angstrom": {"In2–O121": 2.28, "In2–H263": 1.72, "In5–H122": 1.81}, "broken_bonds_angstrom": {"In2–P10": 3.29, "In2–H122": 2.53}}, {"eV_higher": 0.78, "net_spin_moment_mu_B": 1, "new_bonds_angstrom": {"In3–H263": 2.02, "P11–H263": 1.51}, "broken_bonds_angstrom": {"In3–P11": 3.47}}]}}, {"charge": "−1", "formation_energy_eV": {"HSE06": 1.97, "HISS": 2.18, "r²SCAN": 1.59}, "in_HSE06": {"net_spin_moment_mu_B": 0, "atoms": [{"atom": "H263", "bonds_angstrom": {"In2": 1.712}, "iao_charge": -0.15}, {"atom": "In2", "bonds_angstrom": {"H263": 1.712, "O118": 2.211, "P9": 2.566, "P10": 2.666}, "bond_angles_degrees": [91.5, 91.9, 104.4, 106.2, 123.4, 143.9], "iao_charge": 0.61, "iao_charge_in_the_clean_stack": 0.62}, {"atom": "H122", "bonds_angstrom": {"In5": 1.779}, "iao_charge": -0.2, "iao_charge_in_the_clean_stack": -0.16}], "new_bonds_angstrom": {"In2–H263": 1.71, "In5–H122": 1.78}, "broken_bonds_angstrom": {"In2–H122": 2.61}, "largest_move_of_a_host_atom_angstrom": {"within 5 Å": 1.56, "beyond": 0.12}, "included_correction_for_periodic_images_eV": 0.04, "near_atoms_angstrom": {"O127": [0.47, 0.5, -0.82], "In7": [1.15, -0.37, 0.91], "Al187": [-0.45, 1.97, -1.2], "Al206": [-0.07, -0.25, -2.5], "O254": [-1.47, 0.96, -2.24], "P10": [-0.67, -1.36, 2.53], "O153": [0.53, -1.95, -2.15], "H263": [-1.52, -2.53, -0.34], "O117": [2.49, -1.75, -0.12], "O124": [-1.46, 2.79, -0.07], "P15": [2.09, 1.42, 2.66], "Al135": [2.25, -2.31, -1.84], "O194": [0.94, 0.86, -3.53], "In2": [-2.49, -2.65, 1.07], "O228": [0.45, 3.08, -2.18], "O169": [3.21, 0.94, -2.09], "H122": [-0.72, -4.57, 1.06], "O118": [-4.43, -1.77, 0.47], "In5": [0.59, -5.77, 1.2], "P9": [-3.64, -4.31, 2.65]}}, "change of HSE06's formation energy in a cell of twice the area, eV": 0.0, "higher_forms_without_the_electronic_search": {"r²SCAN": [{"eV_higher": 0.15, "net_spin_moment_mu_B": 0, "new_bonds_angstrom": {"O132–Al244": 2.1, "O165–Al213": 2.02, "O254–H263": 0.97}, "broken_bonds_angstrom": {"Al206–O254": 2.73}}, {"eV_higher": 0.31, "net_spin_moment_mu_B": 0, "new_bonds_angstrom": {"In4–H263": 1.81}}, {"eV_higher": 0.53, "net_spin_moment_mu_B": 0, "new_bonds_angstrom": {"O127–H263": 0.98, "O165–Al213": 2.19}, "broken_bonds_angstrom": {"In7–P10": 4.05, "In7–O127": 2.51}}, {"eV_higher": 0.62, "net_spin_moment_mu_B": 0, "new_bonds_angstrom": {"In4–In19": 2.9, "P11–H263": 1.42}, "broken_bonds_angstrom": {"P11–In19": 3.71}}, {"eV_higher": 0.65, "net_spin_moment_mu_B": 0, "new_bonds_angstrom": {"O127–H263": 0.98, "O165–Al213": 2.22}, "broken_bonds_angstrom": {"In7–P10": 3.04, "In7–O127": 2.54}}, {"eV_higher": 1.59, "net_spin_moment_mu_B": 0, "new_bonds_angstrom": {"In3–H263": 2.07, "P11–H263": 1.46}, "broken_bonds_angstrom": {"In3–P11": 3.49, "In3–P14": 2.96, "In3–O118": 3.05}}]}}], "agreement_of_the_functionals": {"formation_energies_of_one_sign": "3 of 3"}, "run_times": ["r²SCAN relaxation in our DFT code, 32 runs (262 to 263 atoms): 101 to 1,632 s each on 16 vCPUs (AMD EPYC, AMD EPYC 9755, Intel Xeon, Intel Xeon 6975P-C).", "search of the defect's forms with the learned potential PET-MAD, 2 runs (263 atoms): 341 to 380 s each on 16 vCPUs (Intel Xeon).", "r²SCAN single point with a search for lower states in our DFT code, 4 runs (262 to 263 atoms): 168 to 360 s each on 16 vCPUs (AMD EPYC).", "r²SCAN rough single points on the proposed forms in our DFT code, 7 runs (263 atoms): 134 to 804 s each on 16 vCPUs (AMD EPYC, Intel Xeon).", "relaxations with a learned potential, and not DFT, 6 runs (263 atoms): 7 to 13 s each on one shared H100.", "r²SCAN relaxation in our DFT code, 8 runs (262 to 263 atoms): 12 to 47 s each on one H100.", "r²SCAN single point with a search for lower states in our DFT code, 3 runs (263 atoms): 13 to 18 s each on one H100.", "HSE06 relaxation in our DFT code (262 atoms): 233 s on 32 vCPUs (AMD EPYC).", "HSE06 single point with a search for lower states in our DFT code (262 atoms): 54 s on one H200.", "HSE06 relaxation in our DFT code, 8 runs (263 to 525 atoms): 19 to 149 s each on one H100.", "HSE06 single point with a search for lower states in our DFT code, 4 runs (263 atoms): 45 to 66 s each on one H100.", "HISS single point with a search for lower states in our DFT code, 3 runs (263 atoms): 61 to 78 s each on one H100.", "HISS single point with a search for lower states in our DFT code (262 atoms): 61 s on one H200.", "TASK single point with a search for lower states in our DFT code, 3 runs (263 atoms): 13 to 19 s each on one H100.", "TASK single point with a search for lower states in our DFT code (262 atoms): 163 s on 16 vCPUs (AMD EPYC).", "HSE06 relaxation in our DFT code (524 atoms): 54 s on one H200."]}